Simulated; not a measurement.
{"material": "amorphous Si₀.₈Ta₀.₂O₂.₁ on InGaAs₂", "family": "amorphous insulators on silicon, germanium and other cubic channels", "design": {"channel": "InGaAs2", "host": "Si", "guest": "Ta", "share": 0.2, "nitrogen": 0}, "what": "one cell of amorphous Si₀.₈Ta₀.₂O₂.₁", "formula": "Ta8O84Si32", "method": "Quenched from the melt with the learned potential PET-MAD, which also gave the vibrations, and relaxed with its cell in r²SCAN (our DFT code). The gap with vibrations is from one snapshot, so its difference from the gap at rest is noisy. A gap is at Γ. It passes over one filled level for every 20 anions, and up to as many empty ones that are spread over fewer than ten atoms. The optical permittivity is from r²SCAN in VASP.", "check_against_measurements": {"summary": "This method failed its check, against internal photoemission from one group on 12 channels and photoemission from seven groups on silicon. Between channels, a change in the insulator's conduction edge over the channel's valence edge was 0.68 eV off (root mean square), where 0.5 was allowed and predicting no change gives 0.70. A change of insulator was 0.69 eV off for electrons, against 0.64, and 0.87 for holes, against 0.92. Without silica, both were about twice as far off as predicting no change. Against internal photoemission, the conduction edges of insulators other than silica lay 0.5 eV too low on silicon, on average, and 0.5 eV too high on germanium. Barriers for holes were 0.7 eV too high on average, and Al₂O₃'s and HfO₂'s on silicon 0.9 to 2.3 eV too high. Nine of the alloy channels weren't compared, SiGe among them. The channel's gap, which the barrier for electrons subtracts, is unchecked, as are the density, the permittivity and the bonds.", "properties": {}}, "caveats": ["By our own rule, a cell is partly crystallised if its cations' strongest Bragg peak is over half a perfect crystal's. Glassy ones have 0.15 to 0.4 of it, and some lie between.", "The hybrid's gaps of these glasses can miss those of real films by about 2 eV either way. Silica's is 9.9 eV against a measured 8.9 (Afanas'ev and Stesmans, 2000)."], "quench_ps": 13.8, "partly_crystallised": false, "density_g_cm3": 3.34, "optical_permittivity_zz": 2.48, "gap_ev": {"r2scan": 4.786, "hse06": 6.018, "dielectric_dependent_pbe0": 8.326, "dielectric_dependent_pbe0_with_vibrations": 8.09}, "cations": {"Si": {"anions_around": 4.0, "median_bond_angstrom": 1.622}, "Ta": {"anions_around": 5.25, "median_bond_angstrom": 1.923}}, "largest_force_left_ev_angstrom": 0.035, "structure_from_learned_potential": {"lattice_angstrom": [[12.23, 0.0, 0.0], [0.0, 12.23, 0.0], [0.0, 0.0, 12.23]], "sites_fractional": [["O", 0.8765, 0.7219, 0.8993], ["O", 0.3311, 0.3975, 0.1872], ["O", 0.7987, 0.8549, 0.7577], ["O", 0.0787, 0.5121, 0.4186], ["Si", 0.3416, 0.4707, 0.0766], ["O", 0.0868, 0.8992, 0.4343], ["O", 0.9994, 0.0091, 0.0615], ["Si", 0.7451, 0.8151, 0.6458], ["Si", 0.8679, 0.9935, 0.0628], ["O", 0.8232, 0.7403, 0.5648], ["O", 0.9075, 0.9808, 0.3635], ["O", 0.9295, 0.2316, 0.6421], ["Ta", 0.2192, 0.5251, 0.4787], ["Si", 0.0028, 0.0014, 0.4564], ["O", 0.1186, 0.2934, 0.2261], ["Si", 0.6575, 0.0343, 0.6236], ["O", 0.2111, 0.7756, 0.3004], ["O", 0.3985, 0.3984, 0.9772], ["O", 0.4696, 0.8594, 0.6187], ["Si", 0.2273, 0.9328, 0.8898], ["O", 0.1295, 0.1187, 0.6642], ["O", 0.9278, 0.2559, 0.1225], ["O", 0.4219, 0.1298, 0.6938], ["Si", 0.0101, 0.3439, 0.1733], ["O", 0.0808, 0.109, 0.4508], ["O", 0.801, 0.1084, 0.0539], ["Si", 0.673, 0.3695, 0.2473], ["O", 0.15, 0.6271, 0.5898], ["O", 0.7129, 0.4864, 0.2008], ["O", 0.3405, 0.2225, 0.2921], ["O", 0.719, 0.3272, 0.5885], ["Si", 0.7676, 0.4358, 0.9109], ["Si", 0.1503, 0.1738, 0.5447], ["O", 0.3968, 0.811, 0.4162], ["O", 0.91, 0.3556, 0.4768], ["O", 0.0334, 0.4323, 0.0773], ["Si", 0.9862, 0.333, 0.5824], ["Si", 0.7026, 0.5708, 0.1002], ["O", 0.3718, 0.9991, 0.4943], ["O", 0.0896, 0.2126, 0.8576], ["Si", 0.9047, 0.6218, 0.9788], ["O", 0.5299, 0.9445, 0.9198], ["Ta", 0.1356, 0.5018, 0.7148], ["O", 0.5958, 0.0187, 0.7396], ["O", 0.7773, 0.5063, 0.5492], ["O", 0.0309, 0.6318, 0.0154], ["Ta", 0.4244, 0.1354, 0.5427], ["O", 0.1314, 0.6293, 0.7928], ["Ta", 0.2551, 0.2396, 0.1624], ["O", 0.7615, 0.1084, 0.6542], ["Si", 0.7921, 0.822, 0.8859], ["O", 0.0406, 0.8252, 0.6822], ["Si", 0.0743, 0.1033, 0.7847], ["Si", 0.0969, 0.547, 0.093], ["O", 0.9868, 0.7993, 0.2766], ["O", 0.2778, 0.4038, 0.4065], ["O", 0.5428, 0.362, 0.2578], ["O", 0.4141, 0.7222, 0.228], ["O", 0.4851, 0.7564, 0.8069], ["Si", 0.1257, 0.9947, 0.1017], ["Si", 0.8912, 0.1055, 0.6576], ["O", 0.1648, 0.408, 0.8324], ["O", 0.1991, 0.9191, 0.0199], ["O", 0.8892, 0.5907, 0.3671], ["O", 0.6786, 0.5025, 0.9865], ["Si", 0.701, 0.4432, 0.6532], ["O", 0.8334, 0.9233, 0.1724], ["O", 0.4687, 0.2633, 0.4617], ["O", 0.0015, 0.4407, 0.66], ["O", 0.8799, 0.5068, 0.9151], ["O", 0.106, 0.2991, 0.5434], ["O", 0.2252, 0.5383, 0.0618], ["O", 0.8291, 0.9239, 0.9584], ["Si", 0.1861, 0.2935, 0.8971], ["Si", 0.5317, 0.5623, 0.5268], ["Si", 0.8062, 0.2391, 0.0742], ["O", 0.7183, 0.2739, 0.1678], ["O", 0.4746, 0.4845, 0.4403], ["O", 0.7039, 0.9184, 0.5762], ["O", 0.612, 0.6594, 0.1379], ["O", 0.8219, 0.628, 0.0844], ["O", 0.3806, 0.2062, 0.0699], ["O", 0.7863, 0.7913, 0.3453], ["Si", 0.5117, 0.7485, 0.6773], ["Si", 0.9968, 0.5269, 0.3158], ["O", 0.3359, 0.0067, 0.8655], ["Si", 0.1055, 0.8523, 0.3105], ["Ta", 0.414, 0.351, 0.3491], ["O", 0.5773, 0.0888, 0.5363], ["O", 0.9474, 0.4145, 0.2681], ["O", 0.2772, 0.185, 0.5239], ["O", 0.3042, 0.6231, 0.3988], ["O", 0.9448, 0.0756, 0.7741], ["O", 0.0717, 0.5829, 0.2207], ["O", 0.4739, 0.7672, 0.022], ["O", 0.197, 0.3123, 0.0261], ["O", 0.6296, 0.6323, 0.4567], ["O", 0.2531, 0.4596, 0.6215], ["O", 0.7237, 0.3658, 0.3708], ["O", 0.3054, 0.2453, 0.862], ["Si", 0.3702, 0.8726, 0.5303], ["Si", 0.8769, 0.8752, 0.2873], ["Si", 0.3329, 0.7343, 0.3316], ["O", 0.236, 0.8211, 0.8229], ["Ta", 0.7781, 0.6687, 0.4391], ["O", 0.5034, 0.1974, 0.9009], ["O", 0.1249, 0.001, 0.8451], ["O", 0.7845, 0.3141, 0.9638], ["O", 0.4604, 0.6515, 0.5992], ["O", 0.1868, 0.1095, 0.1172], ["O", 0.9343, 0.0173, 0.568], ["O", 0.2605, 0.8303, 0.5871], ["Si", 0.3996, 0.2664, 0.9551], ["Si", 0.4811, 0.6805, 0.1211], ["O", 0.6434, 0.7343, 0.6702], ["O", 0.7315, 0.4348, 0.7809], ["Si", 0.7828, 0.3825, 0.4843], ["Ta", 0.1643, 0.7595, 0.6938], ["Si", 0.5397, 0.813, 0.9166], ["Ta", 0.4755, 0.0624, 0.8297], ["O", 0.5837, 0.4951, 0.6313], ["O", 0.4319, 0.5647, 0.089], ["O", 0.6695, 0.7815, 0.9189], ["O", 0.1247, 0.9489, 0.2248]]}, "structure_after_r2scan": {"lattice_angstrom": [[12.237, -0.092, 0.143], [-0.092, 12.519, -0.131], [0.143, -0.131, 11.98]], "sites_fractional": [["O", 0.8772, 0.7269, 0.9087], ["O", 0.3333, 0.3989, 0.1846], ["O", 0.8049, 0.8526, 0.7568], ["O", 0.0789, 0.5034, 0.4199], ["Si", 0.3449, 0.469, 0.0722], ["O", 0.0798, 0.8947, 0.4376], ["O", 0.998, 0.0132, 0.0719], ["Si", 0.7485, 0.8188, 0.6429], ["Si", 0.8666, 0.9993, 0.065], ["O", 0.8257, 0.7427, 0.5598], ["O", 0.9054, 0.9777, 0.3666], ["O", 0.9269, 0.2316, 0.6453], ["Ta", 0.2196, 0.5213, 0.4767], ["Si", 0.0012, 0.9984, 0.4588], ["O", 0.1182, 0.3066, 0.2297], ["Si", 0.6576, 0.0315, 0.6194], ["O", 0.2052, 0.7731, 0.2996], ["O", 0.4002, 0.3944, 0.9704], ["O", 0.4683, 0.856, 0.6141], ["Si", 0.2199, 0.9372, 0.8882], ["O", 0.1252, 0.1191, 0.6644], ["O", 0.9346, 0.2591, 0.1182], ["O", 0.4226, 0.122, 0.692], ["Si", 0.0122, 0.3502, 0.1703], ["O", 0.0826, 0.102, 0.4481], ["O", 0.8052, 0.1137, 0.0527], ["Si", 0.6759, 0.3724, 0.2479], ["O", 0.1514, 0.6236, 0.5909], ["O", 0.7104, 0.4926, 0.2126], ["O", 0.3407, 0.2258, 0.2922], ["O", 0.7158, 0.3288, 0.5903], ["Si", 0.7757, 0.4375, 0.9123], ["Si", 0.1503, 0.17, 0.5427], ["O", 0.3908, 0.8063, 0.4135], ["O", 0.9115, 0.3491, 0.4761], ["O", 0.0358, 0.4358, 0.0723], ["Si", 0.9869, 0.3283, 0.5824], ["Si", 0.7045, 0.5704, 0.1071], ["O", 0.3681, 0.9929, 0.4948], ["O", 0.0868, 0.2128, 0.8618], ["Si", 0.9076, 0.6265, 0.9828], ["O", 0.5237, 0.9445, 0.9243], ["Ta", 0.1332, 0.5008, 0.7188], ["O", 0.5933, 0.0115, 0.7372], ["O", 0.782, 0.5027, 0.5506], ["O", 0.0342, 0.6335, 0.0185], ["Ta", 0.4248, 0.1277, 0.5394], ["O", 0.1257, 0.6288, 0.797], ["Ta", 0.2528, 0.2463, 0.1647], ["O", 0.7573, 0.11, 0.6539], ["Si", 0.7956, 0.8245, 0.8881], ["O", 0.0334, 0.817, 0.6816], ["Si", 0.0692, 0.1049, 0.7876], ["Si", 0.1013, 0.5478, 0.0896], ["O", 0.9847, 0.8056, 0.2656], ["O", 0.2806, 0.4003, 0.4094], ["O", 0.5455, 0.3588, 0.2576], ["O", 0.4077, 0.715, 0.223], ["O", 0.4843, 0.7612, 0.8065], ["Si", 0.124, 0.0021, 0.1097], ["Si", 0.887, 0.1087, 0.662], ["O", 0.1617, 0.4067, 0.8338], ["O", 0.1958, 0.9298, 0.0218], ["O", 0.8986, 0.5972, 0.3681], ["O", 0.685, 0.4972, 0.994], ["Si", 0.7021, 0.4446, 0.6549], ["O", 0.8264, 0.9295, 0.1739], ["O", 0.4719, 0.2588, 0.4642], ["O", 0.0027, 0.4358, 0.6605], ["O", 0.884, 0.5146, 0.9136], ["O", 0.1061, 0.2918, 0.5408], ["O", 0.2298, 0.5356, 0.0564], ["O", 0.8322, 0.9287, 0.9578], ["Si", 0.1842, 0.2945, 0.8952], ["Si", 0.5357, 0.56, 0.5303], ["Si", 0.8139, 0.243, 0.069], ["O", 0.724, 0.2833, 0.1617], ["O", 0.475, 0.4808, 0.4463], ["O", 0.7109, 0.9197, 0.5733], ["O", 0.6122, 0.6575, 0.1394], ["O", 0.824, 0.6279, 0.0922], ["O", 0.3738, 0.2071, 0.064], ["O", 0.7846, 0.7897, 0.34], ["Si", 0.512, 0.7511, 0.6741], ["Si", 0.0007, 0.5266, 0.3166], ["O", 0.3316, 0.0056, 0.8604], ["Si", 0.1031, 0.8521, 0.3093], ["Ta", 0.4188, 0.347, 0.3552], ["O", 0.5771, 0.0796, 0.5304], ["O", 0.944, 0.4204, 0.2648], ["O", 0.2785, 0.1785, 0.5227], ["O", 0.2996, 0.619, 0.3915], ["O", 0.9383, 0.0818, 0.7808], ["O", 0.0794, 0.5815, 0.2221], ["O", 0.4771, 0.7645, 0.0232], ["O", 0.1958, 0.3129, 0.0264], ["O", 0.6343, 0.6255, 0.4563], ["O", 0.2509, 0.4602, 0.623], ["O", 0.7266, 0.3625, 0.3709], ["O", 0.3023, 0.2468, 0.8539], ["Si", 0.3666, 0.8692, 0.53], ["Si", 0.874, 0.877, 0.2843], ["Si", 0.3256, 0.7303, 0.3284], ["O", 0.2249, 0.8235, 0.8253], ["Ta", 0.7806, 0.6701, 0.4331], ["O", 0.5009, 0.1953, 0.8949], ["O", 0.1196, 0.0043, 0.8442], ["O", 0.7976, 0.3174, 0.958], ["O", 0.4634, 0.6502, 0.6001], ["O", 0.18, 0.117, 0.1282], ["O", 0.9336, 0.019, 0.5738], ["O", 0.2572, 0.8262, 0.5905], ["Si", 0.3967, 0.2652, 0.9477], ["Si", 0.4825, 0.6757, 0.1176], ["O", 0.6437, 0.7422, 0.6659], ["O", 0.7347, 0.4378, 0.7832], ["Si", 0.7858, 0.3803, 0.4854], ["Ta", 0.1566, 0.7553, 0.6961], ["Si", 0.5402, 0.8164, 0.9176], ["Ta", 0.4743, 0.0578, 0.8307], ["O", 0.5867, 0.4985, 0.6369], ["O", 0.4373, 0.5612, 0.0792], ["O", 0.6701, 0.7892, 0.9186], ["O", 0.1306, 0.9515, 0.2314]]}, "run_times": ["r²SCAN and HSE06 on the channel's crystal in our DFT code (8 atoms): 279 s on 16 vCPUs (AMD EPYC).", "melt, quench and vibrations of the glass with PET-MAD, 6 runs (124 atoms): 1,035 to 2,204 s each on 4 vCPUs (AMD EPYC, Intel Xeon).", "r²SCAN relaxation of the glass in our DFT code, 6 runs (124 atoms): 179 to 843 s each on 16 vCPUs (AMD EPYC).", "levels of the glass in our DFT code, once with HSE06 and twice with dielectric-dependent PBE0, 6 runs (124 atoms): 319 to 1,192 s each on 16 vCPUs (AMD EPYC, Intel Xeon).", "melt and quench of the insulator on the channel with PET-MAD, 10 runs (255 atoms): 562 to 2,476 s each on 16 vCPUs (AMD EPYC, Intel Xeon).", "r²SCAN relaxation of the stack in our DFT code, 10 runs (255 atoms): 266 to 487 s each on 16 vCPUs (AMD EPYC, Intel Xeon)."]}